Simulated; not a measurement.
{"formula": "Mn2GaC", "space_group": "P6_3/mmc", "property": "electric field gradients and quadrupole couplings", "method": {"name": "r²SCAN", "program": "dft", "known_error": "In our tests on 74 crystals, none a known magnet or with a U, 83 quadrupole couplings lay typically 10% from the measured ones, but small ones can be far off, and in four salts with nearly degenerate d orbitals Fe's Mössbauer splittings were mostly 1.6 to 3 times too large."}, "notes": ["The gradients are for atoms at rest. Vzz is the tensor's principal value of largest size. A coupling is the size of eQVzz/h, for the isotope's tabulated quadrupole moment Q (Stone, IAEA, INDC(NDS)-0833, 2021).", "The gradients are those of the magnetic state, whose order, uneven filling of the orbitals or slight distortion can give a site a gradient or an asymmetry that the structure's symmetry forbids. Where it makes a site's atoms differ, the largest is given. An NQR line leaves out the hyperfine field of that order, which would split it.", "The remaining notes are on the crystal's structure and ground state.", "r²SCAN can give a metal moments that are too large, or that the real one lacks, and can choose the wrong order."], "caution": "Some of these results are doubtful; see the notes after them.", "structure": {"cell": {"a": 2.881, "c": 12.56}, "sites": [["Mn", "4f", "1/3", "2/3", 0.5855], ["Ga", "2c", "1/3", "2/3", 0.25], ["C", "2a", 0, 0, 0]], "relaxed_in": "r²SCAN", "starting_structure": "a calculated one, made by putting other elements into a structure from the Materials Project or the Crystallography Open Database and relaxing it with the learned potential PET-OMat"}, "values": {"sites": {"Mn": {"Vzz_1e21_V_per_m2": -0.98, "asymmetry": 0.0, "isotope": "55Mn", "quadrupole_coupling_size_MHz": 7.83, "highest_NQR_line_MHz": 2.35}, "Ga": {"Vzz_1e21_V_per_m2": -9.91, "asymmetry": 0.0, "Vzz_axis": "along c", "isotope": "69Ga", "quadrupole_coupling_size_MHz": 41.0, "highest_NQR_line_MHz": 20.5}, "C": {"Vzz_1e21_V_per_m2": 0.46, "asymmetry": 0.0}}}, "ground_state": {"method": "r²SCAN", "program": "dft", "energy_above_hull_meV_per_atom": 0, "magnetic_order": "antiferromagnetic"}, "notes_on_the_results": {"notes": ["By Löwdin's projections, Ga's p orbital along the axis of Vzz holds 1.02 electrons, and the two across it 0.70 each on average. These counts move charge from anions to cations, so they compare only between sites with like neighbours, and to about 0.03 electron. In our tests such counts followed large changes of a gradient, but not always those of about 10%.", "At Mn and C, a coarser mesh of k-points may change the gradient by up to a quarter, or by 0.04 × 10²¹ V/m² where it is small."]}, "run_times": {"this_property": ["r²SCAN single point with electric field gradients, 2 runs (8 atoms, spin-polarised): 23 s (2,420 k-points) and 54 s (5,488 k-points) on 16 vCPUs (AMD EPYC).", "r²SCAN single point (8 atoms, 1,156 k-points, spin-polarised): 19 s on 16 vCPUs (AMD EPYC).", "Together these used 26 vCPU-minutes."]}}